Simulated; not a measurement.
{"formula": "MnPdCu2", "space_group": "P4/mmm", "property": "optical response and colour of a metal", "method": {"name": "r²SCAN", "program": "dft", "known_error": "In our tests on 21 metals, its reflectance near 633 nm missed the measured one by 4 percentage points in the median, but by 19 to 28 in copper, TiN and AuAl₂, and in an earlier test by 38 in VN."}, "notes": ["The spectrum is that of independent particles, without local fields or spin–orbit coupling. The free electrons' damping isn't calculated, but taken as 0.1 eV. The transitions between bands are smeared by 0.1 eV, and their lifetimes, which would smooth peaks and dips, are left out.", "A reflectance is a flat surface's at normal incidence, and the colour is that of its mirror reflection in daylight. They and ε are means over polarisations. The film is free-standing and has that mean ε, and the sunlight is AM1.5G. The sphere is far smaller than the wavelength, and a value for a range is a mean over photon energy. The dip is the lowest clear local minimum from 390 to 750 nm, and its place is only rough.", "r²SCAN puts the filled d bands of Cu too high, so any transitions from them begin too low, in a true metal by some tenths of an eV. These are the figures of the magnetic order that is given, and can change much with that order. The plasma energy and colour can be far off if the moments are false.", "The lowest plasmon is taken as the first energy at which ε₁ rises through zero with an ε₂ under 2, or under 5 if that zero is sharp.", "The remaining notes are on the crystal's structure and ground state.", "r²SCAN can give a metal moments that are too large, or that the real one lacks, and can choose the wrong order."], "values": {"unscreened_plasma_energy_of_free_electrons_eV": 5.56, "least_unscreened_plasma_energy_over_polarisations_eV": 5.45, "polarisation_of_plasmon_and_onset": "none, as they are those of the mean ε", "lowest_plasmon_eV": null, "interband_onset_eV": null, "reflectance_percent": {"450 nm": 59, "550 nm": 62, "633 nm": 57, "650 nm": 57}, "permittivity_at_633_nm": {"ε1": -2.0, "ε2": 22}, "dip_in_reflectance": {"wavelength_nm": 650, "reflectance_percent": 57}, "interband_ε2": {"0.5 eV": 66, "0.75 eV": 30, "1 eV": 26, "1.25 eV": 32, "1.5 eV": 25, "2 eV": 22, "3 eV": 12, "5 eV": 5.6}, "plasmonic_quality_−ε1/ε2_at_633_nm": 0.09, "colour_CIELAB": {"L*": 83, "a*": -5, "b*": 2, "C*": 6}, "sunlight_absorbed_by_an_opaque_piece_percent": 36, "daylight_through_a_10_nm_film_percent": 19, "width_of_hyperbolic_range_eV": 0.0, "absorption_of_a_small_sphere_in_water_um2_per_um3": {"400 to 700 nm": 16, "700 to 1350 nm": 5.2}, "mean_interband_ε2_from_800_to_2500_nm": 34}, "structure": {"cell": {"a": 3.755, "c": 3.75}, "sites": [["Mn", "1a", 0, 0, 0], ["Pd", "1c", 0.5, 0.5, 0], ["Cu", "2e", 0, 0.5, 0.5]], "relaxed_in": "r²SCAN", "starting_structure": "a calculated one from the Open Quantum Materials Database"}, "ground_state": {"method": "r²SCAN", "program": "dft", "energy_above_hull_meV_per_atom": 57, "magnetic_order": "ferromagnetic"}, "notes_on_the_results": {"notes": ["The free electrons' plasma energy is 5.56 eV (5.6 across c and 5.4 along c). The mean ε₁ first rises through zero at 9.31 eV, but with an ε₂ of 2.2 that is too damped to count as a plasmon. With such a loss a zero counts only if its width is under a fifth of its energy, and this one's width is 8.37 eV. The mean ε has no plasmon up to 24 eV.", "Up to 8 eV, the mean ε₂ of the transitions between bands has local peaks of 67 at 0.5 eV and 33 at 1.2 eV. It is already over 1 at 0.3 eV, the lowest energy that is looked at, so no onset is given.", "The absorption of a small sphere of it in water has no strong, clear peak between 0.5 and 5 eV, but rises to 88 μm² per μm³ by 5 eV. The sphere's plasmon needs ε₁ near −3.5 and a small ε₂."]}, "run_times": {"this_property": ["r²SCAN single point with independent-particle optics (4 atoms, 3,888 k-points, 972-point k-mesh for the optics, 68 bands, k·p interpolation between the k-points, spin-polarised): 88 s on 4 vCPUs (Intel Xeon)."]}}